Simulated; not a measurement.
{"formula": "BaSc2S4", "space_group": "Cmcm", "property": "effective masses", "method": {"name": "r²SCAN without spin–orbit coupling or phonons, as the bare bands' conductivity masses, averaged over each edge's carriers at 300 K", "program": "The DFT code and BoltzTraP2 26.3.1", "known_error": "In our tests against HSE06 with spin–orbit coupling, r²SCAN's mean masses were 8% off for the electrons of 12 semiconductors and 13% off for the holes of nine, which were mostly too light."}, "notes": ["A carrier's mass is the harmonic mean over directions.", "The distance to the next band is the least at one k-point, among the states within 0.1 eV of the edge.", "Coordinates of k are in the reciprocal axes of the conventional cell.", "The remaining notes are on the crystal's structure and ground state.", "The gap in r²SCAN is typically 20 to 30% too narrow, by our tests."], "caution": "The crystal's structure or ground state is in some doubt; see the notes after the results.", "values": {"electron_mass_mₑ": 0.56, "electron_masses_by_direction_mₑ": {"along a": 0.33, "along b": 0.7, "along c": 1.2}, "electron_density_of_states_mass_mₑ": 0.63, "effective_density_of_conduction_states_at_300_K_per_cm3": 1.3e+19, "conduction_bottom_at": "zone-boundary point k = (0, 1, 0)", "distance_to_the_next_conduction_band_eV": 0.17, "hole_mass_mₑ": 0.95, "hole_masses_by_direction_mₑ": {"along a": 0.86, "along c": 0.9, "along b": 1.1}, "hole_density_of_states_mass_mₑ": 0.92, "effective_density_of_valence_states_at_300_K_per_cm3": 2.2e+19, "valence_top_at": "Γ", "distance_to_the_next_valence_band_eV": 0.0}, "structure": {"cell": {"a": 3.881, "b": 12.588, "c": 13.099}, "sites": [["Ba", "4c", 0, 0.1087, 0.25], ["Sc", "8f", 0, 0.3642, 0.0658], ["S", "4a", 0, 0, 0], ["S", "4c", 0, 0.4208, 0.25], ["S", "8f", 0, 0.2649, 0.6053]], "relaxed_in": "r²SCAN", "starting_structure": "a calculated one from the Alexandria database"}, "ground_state": {"method": "r²SCAN", "program": "dft", "energy_above_hull_meV_per_atom": 37, "magnetic_order": "none"}, "notes_on_the_results": {"notes": ["The remaining notes are on the crystal's structure and ground state.", "The crystal lies 37 meV per atom above another structure of this formula, one built by analogy with a form of SrSc₂S₄, in space group Pnma."]}, "run_times": {"this_property": ["r²SCAN single point with band energies, 6 runs (14 atoms, 40 k-points): from 7 s (bands at 50 k-points) to 17 s (bands at 320 k-points) on 16 vCPUs (AMD EPYC), summing to 76 s.", "BoltzTraP2, band interpolation and Boltzmann transport (14 atoms, 6 bands, 499 irreducible k-points): 14 s on 4 vCPUs (AMD EPYC).", "Together these used 21 vCPU-minutes."]}}